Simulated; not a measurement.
{"formula": "Tl3CdFe2F9", "space_group": "C2", "property": "magnetic ground state among collinear orders", "method": {"name": "r²SCAN+U (U = 2.5 eV on Fe)", "program": "dft", "known_error": "On oxides and halides with a U in our tests, it told rightly whether a magnet has a net moment or is an antiferromagnet in 158 of 184, missed measured ordered moments by 0.3 μB on average, and gave an order to 10 of 11 that really have none. Its competing phases and elements may have used any of our builds. Put on one zero, their energies agreed within 0.13 meV per atom in nine of ten, but about one magnetic run in fifty ended in another state."}, "notes": ["The moments are spins alone, and a site's is that within a sphere whose radius is about 0.4 of its atom's shortest bond.", "A label such as F3 counts that element's sites, in the structure's order.", "The values with spin–orbit coupling rest on a further run, with no atom moved and the spins started along c. All the others leave it out.", "In our tests on five chlorides and bromides, the gap in r²SCAN with a U was up to 1.5 eV too narrow. We have tested no fluoride, whose gap may be several eV too narrow.", "With spin–orbit coupling a gap in r²SCAN+U is usually too narrow, so it needn't be nearer the real one than the gap without.", "With a U, an order of the d orbitals can distort a crystal far more than it really does."], "caution": "Some of these results are doubtful; see the notes after them.", "values": {"magnetic_order": "antiferromagnetic", "kind_of_order_is_decided_in_this_method": true, "net_moment_μB_per_formula_unit": 0.0, "site_moments_μB": {"Fe": [3.45, -3.45], "F3": [0.03, -0.03]}, "with_spin_orbit": {"sizes_of_spin_moments_μB": {"Fe": 3.45}}, "without_it_on_the_same_k_points": {"sizes_of_spin_moments_μB": {"Fe": 3.45}}, "list_of_orders": [{"order": "the ground state's order (spins opposed in all of the Fe–Fe pairs at 4.17 Å, all at 4.24 Å and all at 6.10 Å)", "energy_meV_per_magnetic_atom": -15.7}, {"order": "spins opposed in all of the Fe–Fe pairs at 4.17 Å, all at 4.24 Å and none at 6.10 Å", "energy_meV_per_magnetic_atom": -14.7}, {"order": "spins opposed in all of the Fe–Fe pairs at 4.17 Å, none at 4.24 Å and none at 6.10 Å", "energy_meV_per_magnetic_atom": -12.0}, {"order": "spins opposed in all of the Fe–Fe pairs at 4.17 Å, none at 4.24 Å and all at 6.10 Å", "energy_meV_per_magnetic_atom": -11.6}, {"order": "parallel spins", "energy_meV_per_magnetic_atom": 0}]}, "structure": {"cell": {"a": 10.475, "b": 5.989, "c": 7.371, "beta": 90.74}, "sites": [["Tl", "2a", 0, 0, 0], ["Tl", "4c", 0.1656, 0.49, 0.3312], ["Cd", "2b", 0, 0.989, 0.5], ["Fe", "4c", 0.1674, 0.4948, 0.8418], ["F", "2a", 0, 0.5013, 0], ["F", "4c", 0.087, 0.2453, 0.6775], ["F", "4c", 0.0893, 0.7273, 0.6773], ["F", "4c", 0.1697, 0.9896, 0.3235], ["F", "4c", 0.2482, 0.2603, 0.0016]], "relaxed_in": "r²SCAN+U (U = 2.5 eV on Fe)", "starting_structure": "a calculated one from the Alexandria database"}, "ground_state": {"method": "r²SCAN+U", "program": "dft", "energy_above_hull_meV_per_atom": 0}, "notes_on_the_results": {"notes": ["By their coarse meshes of k-points, the list's energies can be several meV off.", "The crystal's relaxation began in space group P-3m1 with 15 atoms in the primitive cell, and didn't keep that symmetry.", "Spins are opposed in all of the Fe–Fe pairs at 4.16 Å and in all at 4.24 Å. The spins form alternating (001) layers, 2.3 to 5.0 Å apart. The pairs that F bridges at over 140° are Fe–F–Fe at 4.16 Å (176°) and 4.24 Å (178°), all opposed.", "This is the lowest state found from ten collinear starts. The list's distances and energies, per Fe, are from rougher runs with fewer k-points, on the structure relaxed from parallel spins. With the two compared states relaxed and with the full k-points, this state lies 15.8 meV per Fe below parallel spins. The list leaves out further states, from −6.5 up.", "The electrons with a U may settle in several states, and this is the lowest that a search found in this cell. The orbitals with a U have less symmetry than the starting structure, and the atoms were free to follow. A run that starts from free atoms' orbitals, with high parallel spins, ends instead in another insulating state. That lies 5 meV per atom above the lowest state that a search of the orbitals finds, with both on a starting guess that a learned potential had relaxed and DFT hadn't."]}}